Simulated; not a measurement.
{"formula": "CsPdH3", "space_group": "P6_3/mmc", "property": "optical response and colour of a metal", "method": {"name": "r²SCAN", "program": "dft", "known_error": "In our tests on 21 metals, its reflectance near 633 nm missed the measured one by 4 percentage points in the median, but by 19 to 28 in copper, TiN and AuAl₂, and in an earlier test by 38 in VN."}, "notes": ["The spectrum is that of independent particles, without local fields or spin–orbit coupling. The free electrons' damping isn't calculated, but taken as 0.1 eV. The transitions between bands are smeared by 0.1 eV, and their lifetimes, which would smooth peaks and dips, are left out.", "The lowest plasmon is taken as the first energy at which ε₁ rises through zero with an ε₂ under 2, or under 5 if that zero is sharp. The strongest peak of energy loss can lie far higher."], "caution": "Some of these results are doubtful; see the notes after them.", "values": {"unscreened_plasma_energy_of_free_electrons_eV": 1.78, "least_unscreened_plasma_energy_over_polarisations_eV": 0.31, "polarisation_of_plasmon_and_onset": "along c", "lowest_plasmon_eV": 3.12, "interband_onset_eV": null, "width_of_clear_window_above_plasmon_eV": 0.78, "reflectance_percent": {"450 nm": 40, "550 nm": 39, "633 nm": 39, "650 nm": 39}, "permittivity_at_633_nm": {"ε1": 0.54, "ε2": 0.32}, "interband_ε2": {"0.5 eV": 25, "0.75 eV": 3.9, "1 eV": 1.4, "1.25 eV": 0.72, "1.5 eV": 0.45, "2 eV": 0.27, "3 eV": 0.26, "5 eV": 1.6}, "colour_CIELAB": {"L*": 69, "a*": 0, "b*": 0, "C*": 0}, "sunlight_absorbed_by_an_opaque_piece_percent": 62, "daylight_through_a_10_nm_film_percent": 83, "width_of_hyperbolic_range_eV": 2.51, "absorption_of_a_small_sphere_in_water_um2_per_um3": {"400 to 700 nm": 31, "700 to 1350 nm": 1.3}, "mean_interband_ε2_from_800_to_2500_nm": 3.6}, "structure": {"cell": {"a": 6.314, "c": 5.259}, "sites": [["Cs", "2c", "1/3", "2/3", 0.25], ["Pd", "2a", 0, 0, 0], ["H", "6h", 0.8872, 0.7744, 0.25]], "relaxed_in": "r²SCAN", "starting_structure": "a calculated one, made by putting other elements into a structure from the Materials Project or the Crystallography Open Database and relaxing it with the learned potential PET-OMat"}, "ground_state": {"method": "r²SCAN", "program": "dft", "energy_above_hull_meV_per_atom": 34, "magnetic_order": "none"}, "notes_on_the_results": {"notes": ["A reflectance is a flat surface's at normal incidence, and the colour is that of its mirror reflection in daylight. They and ε are means over polarisations. The film is free-standing, and the sunlight is AM1.5G. The sphere is far smaller than the wavelength, and a value for a range is a mean over photon energy.", "The crystal is so anisotropic that the film is calculated from the whole tensor of ε, and not from its mean. The film's value is the daylight that passes through flat grains which are much wider than the wavelength, averaged over all their orientations, for unpolarised light that falls face on. A single crystal 10 nm thick would pass 58 to 94%, depending on its orientation. A film whose grains are far smaller than its thickness would pass 76%, by Bruggeman's effective medium. We haven't tested either model of the grains against a measured film, and grains of a size between them can give a value outside both.", "The free electrons' plasma energy is 1.78 eV (0.3 across c and 3.1 along c). The plasmon is given for light polarised along c, where the crystal conducts best. With the transitions between bands, the lowest plasmon lies at 3.12 eV, where that polarisation's ε₁ rises through zero and ε₂, with the free electrons' part, is 0.05. By axis, the lowest plasmons are: 7.37 eV across c and 3.12 eV along c.", "Up to 8 eV, the mean ε₂ of the transitions between bands has local peaks of 2.8 at 4.1 eV, 3.7 at 6.3 eV and 4.3 at 7.1 eV. For light polarised along c, the ε₂ of the transitions between bands is already over 1 at 0.3 eV, the lowest energy that is looked at, so no onset is given. But it falls under 1 higher up. Counting only energies below 5 eV, it stays there longest from 1.33 eV, and that stretch ends at 3.90 eV. It stays under 1 from the plasmon up to 3.90 eV, which is a clear window of 0.78 eV.", "At 633 nm, by axis, ε is 3.8 + 0.29i across c and −6.1 + 0.36i along c. Depending on the polarisation, it reflects 11% across c and 96% along c, a contrast of 85 points.", "Between 0.5 and 5 eV, a small sphere of it in water absorbs with its most prominent peak at 2.28 eV, where its cross-section for each volume is 389 μm² per μm³ and ε is −3.6 + 0.21i for the polarisation that absorbs most. The sphere's plasmon needs ε₁ near −3.5 and a small ε₂.", "From 0.59 eV to 3.10 eV the crystal is hyperbolic: ε₁ is negative for one polarisation and positive for another, and in both larger in size than ε₂. The loss matters least at 2.32 eV, where ε is 4.1 + 0.29i across c and −3.3 + 0.19i along c. Its lower end is set by the positive ε₁, and just beyond it ε is 1.9 + 2.0i across c. Its upper end is set by the negative ε₁, and just beyond it ε is −0.02 + 0.05i along c.", "Its free electrons move almost only along one direction. Such a metal often opens a gap by a Peierls distortion, which needs a larger cell or less symmetry than the relaxation allows.", "The remaining notes are on the crystal's structure and ground state.", "The ground state's bands, in r²SCAN, touch or overlap only slightly, and that functional can close a real gap."]}, "run_times": {"this_property": ["r²SCAN single point with independent-particle optics (10 atoms, 392 k-points, 96 bands, k·p interpolation between the k-points): 66 s on 4 vCPUs (Intel Xeon)."]}}